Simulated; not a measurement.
{"formula": "Zr3Mn8Al", "space_group": "P3m1", "property": "magnetic moments under pressure", "method": {"name": "r²SCAN, from cells of slightly less and more volume with the shape and atoms relaxed, at 0 K", "program": "dft", "known_error": "In our tests of r²SCAN on three strongly magnetic metals, the net moment's fall with pressure was within 12% of the measured one in two of them, but three times too small in YFe₂, and in 29 crystals whose d ln m/d ln V was 1 or more, another meta-GGA found no magnetic order in half, and typically differed by a factor of two in the rest."}, "notes": ["r²SCAN can give V, Cr or Mn moments that are too large, or that the real metal lacks, and may then make it far too soft. In one test, on ten metals in which a third or more of the atoms were of those elements and had at least 1 μB, three bulk moduli were 24 to 43% below the measured ones, and the rest within 18%.", "The remaining notes are on the crystal's structure and ground state.", "A non-collinear magnetic order, of which none was calculated, may be lower.", "r²SCAN can give a metal moments that are too large, or that the real one lacks, and can choose the wrong order.", "r²SCAN's large moments on Mn made several metals' volumes over 5% too large in our tests."], "caution": "The crystal's structure or ground state is in some doubt; see the notes after the results.", "structure": {"cell": {"a": 5.165, "c": 8.228}, "sites": [["Zr", "1a", 0, 0, 0], ["Zr", "1a", 0, 0, 0.363], ["Zr", "1b", "1/3", "2/3", 0.5154], ["Mn", "1c", "2/3", "1/3", 0.4338], ["Mn", "1c", "2/3", "1/3", 0.9352], ["Mn", "3d", 0.4954, 0.5046, 0.1846], ["Mn", "3d", 0.8377, 0.1623, 0.6894], ["Al", "1b", "1/3", "2/3", 0.8782]], "relaxed_in": "r²SCAN", "starting_structure": "a calculated one from the Materials Project"}, "values": {"log_moment_slope_with_log_volume": 1.39, "hydrostatic_bulk_modulus_GPa": 77.7}, "ground_state": {"method": "r²SCAN", "program": "dft", "energy_above_hull_meV_per_atom": 38, "magnetic_order": "antiferromagnetic"}, "notes_on_the_results": {"notes": ["With 2% less and more volume (steps of 0.02 in ln V), and the shape and atoms relaxed, in the same magnetic order, the pressure changes by +1.62 and −1.49 GPa, which is a bulk modulus of 77.7 GPa. Each 1% of volume changes a by 0.34% and c by 0.31%.", "The integral of the spin density's size, which is 2.39 μB per atom, changes by −2.84% when squeezed and by +2.73% when stretched, so d ln m/d ln V is 1.39.", "The remaining notes are on the crystal's structure and ground state.", "In its magnetic order, a distortion strains the crystal by up to 1.3% and shifts atoms by up to 0.07 Å, which is averaged out in the structure that is given."]}, "run_times": {"this_property": ["r²SCAN relaxation in a fixed cell, 7 runs (24 atoms, 224 k-points, spin-polarised): from 2.1 min (3 steps) to 9.8 min (4 steps) on 16 vCPUs, summing to 34 min."]}}